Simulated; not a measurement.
{"formula": "TaNb4Rh5", "space_group": "P4/mmm", "property": "electric field gradients and quadrupole couplings", "method": {"name": "r²SCAN", "program": "dft", "known_error": "In our tests on 74 crystals, 83 quadrupole couplings of various elements lay typically 10% from the measured ones, and within 25% four times in five, though small ones can be far off."}, "notes": ["The gradients are for atoms at rest. Vzz is the tensor's principal value of largest size. A coupling is the size of eQVzz/h, for the isotope's tabulated quadrupole moment Q (Stone, IAEA, INDC(NDS)-0833, 2021). A site's number counts its element's sites in the structure's order.", "Spin–orbit coupling is left out, which can move the gradients at and beside Ta. In our tests it moved some heavy elements' by next to nothing, and Bi's in Bi₂Se₃ by over half."], "caution": "Some of these results are doubtful; see the notes after them.", "structure": {"cell": {"a": 2.852, "c": 19.214}, "sites": [["Ta", "1a", 0, 0, 0], ["Nb", "2g", 0, 0, 0.1998], ["Nb", "2g", 0, 0, 0.3999], ["Rh", "1d", 0.5, 0.5, 0.5], ["Rh", "2h", 0.5, 0.5, 0.0984], ["Rh", "2h", 0.5, 0.5, 0.2998]], "relaxed_in": "r²SCAN", "starting_structure": "a calculated one from the Alexandria database"}, "values": {"sites": {"Ta": {"Vzz_1e21_V_per_m2": -0.6, "asymmetry": 0.0, "isotope": "181Ta", "quadrupole_coupling_size_MHz": 46.3, "highest_NQR_line_MHz": 9.92}, "Nb1": {"Vzz_1e21_V_per_m2": -1.46, "asymmetry": 0.0, "Vzz_axis": "along c", "isotope": "93Nb", "quadrupole_coupling_size_MHz": 11.3, "highest_NQR_line_MHz": 1.88}, "Nb2": {"Vzz_1e21_V_per_m2": -1.43, "asymmetry": 0.0, "Vzz_axis": "along c", "isotope": "93Nb", "quadrupole_coupling_size_MHz": 11.0, "highest_NQR_line_MHz": 1.84}, "Rh1": {"Vzz_1e21_V_per_m2": 3.66, "asymmetry": 0.0}, "Rh2": {"Vzz_1e21_V_per_m2": 2.95, "asymmetry": 0.0}, "Rh3": {"Vzz_1e21_V_per_m2": 3.36, "asymmetry": 0.0}}}, "ground_state": {"method": "r²SCAN", "program": "dft", "energy_above_hull_meV_per_atom": 17, "magnetic_order": "none"}, "notes_on_the_results": {"notes": ["By Löwdin's projections, Nb1's d orbitals hold 4.23 electrons, and dxy + dx²−y² − (dxz + dyz)/2 − dz² is +0.17, with z along the axis of Vzz; Nb2's d orbitals hold 4.23 electrons, and dxy + dx²−y² − (dxz + dyz)/2 − dz² is +0.16, with z along the axis of Vzz. These counts move charge from anions to cations, so they compare only between sites with like neighbours, and to about 0.03 electron. A positive imbalance makes Vzz more positive, but uneven p orbitals, which aren't counted, often outweigh it.", "At Ta, Rh1, Rh2 and Rh3, a coarser mesh of k-points may change the gradient by up to a quarter, or by 0.04 × 10²¹ V/m² where it is small."]}, "run_times": {"this_property": ["r²SCAN single point with electric field gradients, 2 runs (10 atoms): 16 s (1,296 k-points) and 20 s (2,400 k-points) on 16 vCPUs (AMD EPYC).", "r²SCAN single point (10 atoms, 576 k-points): 27 s on 4 vCPUs (AMD EPYC).", "Together these used 11 vCPU-minutes."]}}